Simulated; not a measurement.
{"formula": "Rb2UZr2Se6", "space_group": "C2/m", "property": "magnetic ground state among collinear orders", "method": {"name": "r²SCAN+rVV10", "program": "dft", "known_error": "On compounds of Ce, Yb and the actinides in our tests, it told rightly whether a magnet has a net moment or is an antiferromagnet in 29 of 41, and gave moments to 30 of 43 that have no magnetic order. Its competing phases and elements may have used any of our builds. Put on one zero, their energies agreed within 0.13 meV per atom in nine of ten, but about one magnetic run in fifty ended in another state."}, "notes": ["The moments are spins alone, and a site's is that within a sphere whose radius is about 0.4 of its atom's shortest bond.", "The values with spin–orbit coupling rest on a further run, with no atom moved and the spins started along c. All the others leave it out. A small change in an actinide's spin doesn't show that the coupling matters little.", "The polarisation is averaged over about 0.1 eV.", "A partly filled 5f shell has several states in r²SCAN, and a calculation can end in one that is up to 0.1 eV per atom above the lowest, with another gap and another ranking of the magnetic orders. In our tests, r²SCAN's volumes for metals with moments on uranium ran from 4% too small to 7% too large.", "The moments on uranium are the spins alone, without the orbital moment, which opposes the spin and is usually as large or larger. The real moments on uranium, and their order, may be quite different, and in many such metals they vanish.", "r²SCAN+rVV10 can give a metal moments that are too large, or that the real one lacks, and can choose the wrong order."], "caution": "Some of these results are doubtful; see the notes after them.", "structure": {"cell": {"a": 6.826, "b": 11.922, "c": 8.454, "beta": 105.18}, "sites": [["Rb", "4g", 0, 0.1622, 0], ["U", "2c", 0, 0, 0.5], ["Zr", "4h", 0, 0.333, 0.5], ["Se", "4i", 0.2915, 0, 0.3041], ["Se", "8j", 0.2385, 0.1747, 0.6949]], "relaxed_in": "r²SCAN+rVV10", "starting_structure": "a calculated one from the Alexandria database"}, "values": {"magnetic_order": "ferromagnetic", "kind_of_order_is_decided_in_this_method": false, "net_moment_μB_per_formula_unit": 3.75, "magnetisation_T": 0.13, "site_moments_μB": {"U": 2.42, "Zr": 0.28}, "spin_polarisation_at_fermi_level_percent": 22, "with_spin_orbit": {"sizes_of_spin_moments_μB": {"U": 2.28, "Zr": 0.33}, "net_spin_moment_μB_per_formula_unit": 3.81}, "without_it_on_the_same_k_points": {"sizes_of_spin_moments_μB": {"U": 2.43, "Zr": 0.32}, "net_spin_moment_μB_per_formula_unit": 3.92}, "list_of_orders": [{"order": "spins opposed in none of the U–U pairs at 6.83 Å, none at 6.87 Å and all at 8.45 Å", "energy_meV_per_magnetic_atom": -0.7}, {"order": "parallel spins", "energy_meV_per_magnetic_atom": 0}, {"order": "spins opposed in all of the U–U pairs at 6.83 Å, half at 6.87 Å and none at 8.45 Å", "energy_meV_per_magnetic_atom": 7.8}, {"order": "spins opposed in all of the U–U pairs at 6.83 Å, half at 6.87 Å and all at 8.45 Å", "energy_meV_per_magnetic_atom": 8.1}]}, "ground_state": {"method": "r²SCAN+rVV10", "program": "dft", "energy_above_hull_meV_per_atom": 18}, "notes_on_the_results": {"notes": ["By their coarse meshes of k-points, the list's energies can be several meV off.", "The magnetic order is undecided, since the lowest states are too close to rank with confidence. One of them has opposed spins and no net moment, and the values are for another.", "This is the lowest state found from eight collinear starts. The list's distances and energies, per U, are from rougher runs with fewer k-points, on the structure relaxed from parallel spins. With the full k-points, and relaxed only where that promised a gain, the best other state lies 0.2 meV per U higher. The list leaves out further states, from +13.3 up.", "It isn't a half-metal: the minority spin has a gap of 1.79 eV, but the Fermi level lies 0.13 eV above it. DFT can miss strong correlation in the 5f bands of uranium, so the real states at the Fermi level may be quite different."]}}